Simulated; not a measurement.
{"formula": "Ag2Pd14Te9", "space_group": "I4/m", "property": "band gap", "method": {"name": "HSE06, without phonons or spin–orbit coupling, but for the values that name the coupling", "program": "dft", "known_error": "In our tests HSE06 closed several narrow gaps, of up to 0.3 eV, and an optical one of 0.75 eV. A zero can also be false where the real crystal has a lower symmetry."}, "notes": ["The calculation keeps the crystal's symmetry, so it could miss a gap that needs orbitals or charges to order, or atoms to pair."], "values": {"band_gap_eV": 0.0, "band_gap_with_spin_orbit_eV": 0.0}, "structure": {"cell": {"a": 9.032, "c": 11.97}, "sites": [["Ag", "4e", 0, 0, 0.3142], ["Pd", "4c", 0, 0.5, 0], ["Pd", "8h", 0.2948, 0.4063, 0], ["Pd", "16i", 0.0713, 0.2194, 0.1414], ["Te", "2a", 0, 0, 0], ["Te", "16i", 0.1278, 0.3105, 0.3539]], "relaxed_in": "r²SCAN", "starting_structure": "a measured one from the Crystallography Open Database"}, "ground_state": {"method": "r²SCAN", "program": "dft", "energy_above_hull_meV_per_atom": 40, "band_gap_eV": 0.0, "band_gap_with_spin_orbit_eV": 0.0, "magnetic_order": "none"}, "notes_on_the_results": {"notes": ["When HSE06 is made self-consistent with spin–orbit coupling, there is still no gap."]}, "run_times": {"this_property": ["HSE06 single point with band energies (25 atoms, 3×3×3 k-mesh, bands at 11 k-points): 55 s on 32 vCPUs (AMD EPYC).", "HSE06 single point (25 atoms, 3×3×3 k-mesh): 43 s on 16 vCPUs (AMD EPYC).", "r²SCAN+SOC single point with band energies (25 atoms, 4×4×4 k-mesh, with a search for the band edges over many further k-points): 45 s on 16 vCPUs (AMD EPYC).", "HSE06+SOC single point with band energies (25 atoms, 3×3×3 k-mesh, bands at 5 k-points): 27 min on 8 vCPUs (AMD EPYC).", "Together these used 4.5 vCPU-hours."]}}